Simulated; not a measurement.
{"formula": "Pb2CdOsO6", "space_group": "P2_1/c", "property": "band gap", "method": {"name": "HSE06, without phonons or spin–orbit coupling", "program": "dft", "known_error": "In our tests HSE06 and r²SCAN disagreed on which magnets are half-metals, as on Co₂MnSi and Co₂FeSi, and we have no test of one spin's gap against measurement."}, "notes": ["HSE06 exaggerates a metal's splitting of the spins, and can make a half-metal of one that really has no such gap, or no moments.", "The calculation keeps the crystal's symmetry, so it could miss a gap that needs orbitals or charges to order, or atoms to pair.", "Spin–orbit coupling, which is left out, can open a gap in a partly filled 4d or 5d shell.", "The remaining notes are on the crystal's structure and ground state.", "Without a U, r²SCAN can turn an insulating oxide or halide with moments into a metal.", "The magnetic orders were compared without spin–orbit coupling, which is strong on Os, and can change which is lowest.", "r²SCAN can give a metal moments that are too large, or that the real one lacks, and can choose the wrong order."], "values": {"band_gap_eV": 0.0, "gap_of_one_spin_eV": 2.01}, "structure": {"cell": {"a": 5.691, "b": 5.895, "c": 9.922, "beta": 124.65}, "sites": [["Pb", "4e", 0.2381, 0.0409, 0.7446], ["Cd", "2a", 0, 0, 0], ["Os", "2d", 0.5, 0, 0.5], ["O", "4e", 0.184, 0.1801, 0.4624], ["O", "4e", 0.2689, 0.7324, 0.447], ["O", "4e", 0.3627, 0.0393, 0.2722]], "relaxed_in": "r²SCAN", "starting_structure": "a calculated one from the Alexandria database"}, "ground_state": {"method": "r²SCAN", "program": "dft", "energy_above_hull_meV_per_atom": 0, "band_gap_eV": 0.0, "band_gap_with_spin_orbit_eV": 0.0, "magnetic_order": "ferromagnetic"}, "notes_on_the_results": {"notes": ["The valence and conduction bands overlap, by at least 0.43 eV.", "It is a half-metal in HSE06: the minority spin has a gap of 2.01 eV, with the Fermi level about 0.9 eV above the gap's lower edge.", "In r²SCAN it is a half-metal too."]}, "run_times": {"this_property": ["HSE06 single point with band energies, 2 runs (20 atoms, 60 k-points, bands at 13 k-points, spin-polarised): 3.5 to 3.8 min each on 16 vCPUs (Intel Xeon).", "PBEsol+U single point, 6 runs (20 atoms, 12 k-points, spin-polarised): 4 to 5 s each on 4 vCPUs (AMD EPYC), summing to 29 s.", "PBEsol+U search for the lowest filling of the orbitals (20 atoms, 12 k-points, spin-polarised, light settings): 21 s on 4 vCPUs (AMD EPYC).", "Together these used 2.0 vCPU-hours."]}}